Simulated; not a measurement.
{"formula": "ZrMo2", "space_group": "Fd-3m", "property": "the formation energy and the cohesive energy", "method": {"name": "the RPA on formation and cohesion, starting from the crystal as relaxed in r²SCAN", "program": "VASP 6.6.1", "as_run": ["VASP calculated the energy by the RPA, with exact exchange, on r²SCAN's orbitals, for the structure that r²SCAN relaxed, and moved no atom."], "by_quantity": ["formation energy: RPA; from hcp Zr", "cohesive energy: RPA"], "in_general": "Exact exchange plus correlation in the random-phase approximation (RPA), on r²SCAN's orbitals, for the relaxed crystal, its elements and most free atoms, without vibrations. It takes metals and magnets. In our tests it missed 41 measured formation enthalpies by 0.05 eV per atom on average, and r²SCAN by 0.07. Twelve light insulators' cohesive energies were 0.1 to 0.4 eV per atom below the measurements in Goldzak et al. (2022). VASP gives the exchange and correlation energies. In a second check, our DFT code repeats them for the crystal and most elements, but no free atom. Our own scripts combine and extrapolate runs with several cutoffs, k-meshes, boxes and frozen cores.", "caveats": ["The error is judged from the changes with the k-mesh and from tests against a second program. The cohesive energy's error also has an allowance for the free atoms, which is largest, and partly a guess, for an open d shell. Both errors leave out the RPA's own error.", "The RPA's orbitals, r²SCAN's and not PBEsol's, were chosen here partly because they matched measured energies and volumes slightly better, in tests that may have included this crystal."]}, "notes": ["VASP calculated the energy by the RPA, with exact exchange, on r²SCAN's orbitals, for the structure that r²SCAN relaxed, and moved no atom.", "The error is judged from the changes with the k-mesh and from tests against a second program. The cohesive energy's error also has an allowance for the free atoms, which is largest, and partly a guess, for an open d shell. Both errors leave out the RPA's own error. Between two forms of one formula the elements cancel, which usually leaves an error of 0.01 to 0.025 eV per atom. The calculations went as far as 64 k-points for ZrMo₂."], "values": {"formation_energy_by_the_RPA_in_eV_per_atom": "-0.13 (from hcp Zr)", "cohesive_energy_by_the_RPA_in_eV_per_atom": 6.34}, "structure": {"origin_choice": 2, "cell": {"a": 7.597}, "sites": [["Zr", "8a", 0.125, 0.125, 0.125], ["Mo", "16d", 0.5, 0.5, 0.5]], "relaxed_in": "r²SCAN", "starting_structure": "a measured one from the Crystallography Open Database"}, "notes_on_the_results": {"notes": ["Formation energy by the RPA: −0.13 ± 0.04 eV per atom, from hcp Zr (space group P6_3/mmc) and bcc Mo (space group Im-3m), whose energies were found beforehand. Solid Zr and Mo are as r²SCAN+rVV10 relaxed them.", "r²SCAN itself gives a formation energy of −0.130 eV per atom, from ω-Zr (space group P6/mmm, lower in r²SCAN than its usual form).", "Cohesive energy by the RPA: 6.34 ± 0.12 eV per atom, from free atoms, without zero-point motion. For comparison, it gives 5.9 ± 0.3 for hcp Zr and 6.34 for bcc Mo, in eV per atom.", "r²SCAN itself gives a cohesive energy of 5.78 eV per atom."], "on_the_method": {"uncertainty_of_the_calculation": {"formation energy": "0.04 eV per atom", "cohesive energy": "0.12 eV per atom"}}}, "run_times": {"this_calculation": ["Choice of k-meshes: 1 s on 4 vCPUs (AMD EPYC).", "VASP, r²SCAN ground state (6 atoms, 12×12×12 k-mesh): 3.2 min on 16 vCPUs (AMD EPYC).", "VASP, RPA@r²SCAN total energy with its ground state (6 atoms, 3×3×3 k-mesh, 460 eV cutoff, all bands, 307 eV response cutoff): 45 min on 32 vCPUs (Intel Xeon).", "VASP, RPA@r²SCAN total energy at reduced cutoffs with its ground state, 2 runs (6 atoms, 380 eV cutoff, bands to 201 eV, 137 eV response cutoff): 5.3 min (3×3×3 k-mesh) and 7.2 min (32 k-points) on 16 vCPUs (AMD EPYC).", "VASP, RPA@r²SCAN total energy at reduced cutoffs with its ground state (6 atoms, 4×4×4 k-mesh, 380 eV cutoff, bands to 201 eV, 137 eV response cutoff): 9.2 min on 32 vCPUs (Intel Xeon).", "Together these used 33 vCPU-hours."]}}